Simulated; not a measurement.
{"series": "Ions by the loss of F from SnF₃₋ₙ(OH)ₙ, in the gas", "what_changes": "the number of F ligands that OH replaces, n", "about": "These values are gathered from the members' own records, and the series may have further members that aren't given here. A pair of members is compared in the methods that have both. The methods disagree on it if two put it in opposite orders, each by more than any stated margin, and it's otherwise too close to tell if one is within that margin. Signs are counted likewise. A percentage is null where the mean size is within the margin. Agreement between methods doesn't show that they're right.", "quantities": [{"quantity": "the threshold at 0 K of dissociative attachment, with the electron on what is lost, in eV", "methods_and_checks": ["A threshold is the least energy that an electron has to bring for the parts at rest, with no barrier or resonance calculated, and a negative one means that the step gives out energy. Single points in PySCF, in a triple-zeta basis with diffuse functions (quadruple zeta for CCSD(T)), on ωB97X-D3(BJ) structures, with a shared spin–orbit shift and, unless the value is vertical, zero-point energy. A member may never have been made. Each ion has the lowest form that any start reached. Other isomers weren't searched for, and may lie lower. Thresholds of attachment aren't checked against measurements."], "members": [{"member": "e⁻ + SnF3 → SnF2 + F⁻", "ωB97M-V": -0.77, "PBE0-D3(BJ)": -0.66, "r²SCAN-D4": -0.5, "B2GP-PLYP-D3(BJ)": -0.88, "CCSD(T)": -0.78}, {"member": "e⁻ + SnF2(OH) → SnF(OH) + F⁻", "ωB97M-V": -0.65, "PBE0-D3(BJ)": -0.54, "r²SCAN-D4": -0.39, "B2GP-PLYP-D3(BJ)": -0.76, "CCSD(T)": -0.66}, {"member": "e⁻ + SnF(OH)2 → Sn(OH)2 + F⁻", "ωB97M-V": -0.46, "PBE0-D3(BJ)": -0.34, "r²SCAN-D4": -0.21, "B2GP-PLYP-D3(BJ)": -0.57, "CCSD(T)": -0.49}], "agreement": {"margin": 0.05, "all methods": {"on_each_member's_sign": {"agree": 3, "disagree": 0}, "on_each_pair's_order": {"agree": 3, "disagree": 0}}, "PBE0-D3(BJ) against ωB97M-V": {"on_each_member's_sign": {"agree": 3, "disagree": 0}, "on_each_pair's_order": {"agree": 3, "disagree": 0}, "mean_difference": 0.113, "mean_absolute_difference_as_percent_of_the_mean_size": 18.1, "mean_absolute_difference_in_changes_between_members_as_percent_of_their_mean_size": 3.2}, "r²SCAN-D4 against ωB97M-V": {"on_each_member's_sign": {"agree": 3, "disagree": 0}, "on_each_pair's_order": {"agree": 3, "disagree": 0}, "mean_difference": 0.26, "mean_absolute_difference_as_percent_of_the_mean_size": 41.5, "mean_absolute_difference_in_changes_between_members_as_percent_of_their_mean_size": 6.5}, "B2GP-PLYP-D3(BJ) against ωB97M-V": {"on_each_member's_sign": {"agree": 3, "disagree": 0}, "on_each_pair's_order": {"agree": 3, "disagree": 0}, "mean_difference": -0.11, "mean_absolute_difference_as_percent_of_the_mean_size": 17.6, "mean_absolute_difference_in_changes_between_members_as_percent_of_their_mean_size": 0.0}, "CCSD(T) against ωB97M-V": {"on_each_member's_sign": {"agree": 3, "disagree": 0}, "on_each_pair's_order": {"agree": 3, "disagree": 0}, "mean_difference": -0.0167, "mean_absolute_difference_as_percent_of_the_mean_size": 2.7, "mean_absolute_difference_in_changes_between_members_as_percent_of_their_mean_size": 6.5}}}, {"quantity": "the threshold at 0 K of dissociative ionisation, in eV", "methods_and_checks": ["A threshold is the least energy that an electron has to bring for the parts at rest, with no barrier or resonance calculated, and a negative one means that the step gives out energy. Single points in PySCF, in a triple-zeta basis with diffuse functions (quadruple zeta for CCSD(T)), on ωB97X-D3(BJ) structures, with a shared spin–orbit shift and, unless the value is vertical, zero-point energy. A member may never have been made. Each ion has the lowest form that any start reached. Other isomers weren't searched for, and may lie lower. The check that follows covers only the members that are marked as within it. On 16 measured thresholds of dissociative ionisation (of halomethanes, three hydrides and three carbonyls), ωB97M-V is off by a mean of 0.25 eV (2.1%), which passes the limit of 3% that was set beforehand, as do its trends."], "members": [{"member": "e⁻ + SnF3 → SnF2⁺ + F + 2 e⁻", "ωB97M-V": 13.62, "PBE0-D3(BJ)": 13.51, "r²SCAN-D4": 13.67, "B2GP-PLYP-D3(BJ)": 13.61, "CCSD(T)": 13.72}, {"member": "e⁻ + SnF2(OH) → SnF(OH)⁺ + F + 2 e⁻", "ωB97M-V": 12.91, "PBE0-D3(BJ)": 12.78, "r²SCAN-D4": 12.93, "B2GP-PLYP-D3(BJ)": 12.88, "CCSD(T)": 13.0}, {"member": "e⁻ + SnF(OH)2 → Sn(OH)2⁺ + F + 2 e⁻", "ωB97M-V": 12.35, "PBE0-D3(BJ)": 12.2, "r²SCAN-D4": 12.34, "B2GP-PLYP-D3(BJ)": 12.29, "CCSD(T)": 12.43}], "agreement": {"margin": 0.05, "all methods": {"on_each_member's_sign": {"agree": 3, "disagree": 0}, "on_each_pair's_order": {"agree": 3, "disagree": 0}}, "PBE0-D3(BJ) against ωB97M-V": {"on_each_member's_sign": {"agree": 3, "disagree": 0}, "on_each_pair's_order": {"agree": 3, "disagree": 0}, "mean_difference": -0.13, "mean_absolute_difference_as_percent_of_the_mean_size": 1.0, "mean_absolute_difference_in_changes_between_members_as_percent_of_their_mean_size": 3.1}, "r²SCAN-D4 against ωB97M-V": {"on_each_member's_sign": {"agree": 3, "disagree": 0}, "on_each_pair's_order": {"agree": 3, "disagree": 0}, "mean_difference": 0.02, "mean_absolute_difference_as_percent_of_the_mean_size": 0.2, "mean_absolute_difference_in_changes_between_members_as_percent_of_their_mean_size": 4.7}, "B2GP-PLYP-D3(BJ) against ωB97M-V": {"on_each_member's_sign": {"agree": 3, "disagree": 0}, "on_each_pair's_order": {"agree": 3, "disagree": 0}, "mean_difference": -0.0333, "mean_absolute_difference_as_percent_of_the_mean_size": 0.3, "mean_absolute_difference_in_changes_between_members_as_percent_of_their_mean_size": 3.9}, "CCSD(T) against ωB97M-V": {"on_each_member's_sign": {"agree": 3, "disagree": 0}, "on_each_pair's_order": {"agree": 3, "disagree": 0}, "mean_difference": 0.09, "mean_absolute_difference_as_percent_of_the_mean_size": 0.7, "mean_absolute_difference_in_changes_between_members_as_percent_of_their_mean_size": 1.6}}}, {"quantity": "the threshold at 0 K of dissociative attachment, with the electron on what remains, in eV", "methods_and_checks": ["A threshold is the least energy that an electron has to bring for the parts at rest, with no barrier or resonance calculated, and a negative one means that the step gives out energy. Single points in PySCF, in a triple-zeta basis with diffuse functions (quadruple zeta for CCSD(T)), on ωB97X-D3(BJ) structures, with a shared spin–orbit shift and, unless the value is vertical, zero-point energy. A member may never have been made. Each ion has the lowest form that any start reached. Other isomers weren't searched for, and may lie lower. Thresholds of attachment aren't checked against measurements."], "members": [{"member": "e⁻ + SnF3 → SnF2⁻ + F", "ωB97M-V": 1.5, "PBE0-D3(BJ)": 1.44, "r²SCAN-D4": 1.63, "B2GP-PLYP-D3(BJ)": 1.43, "CCSD(T)": 1.51}, {"member": "e⁻ + SnF2(OH) → SnF(OH)⁻ + F", "ωB97M-V": 1.93, "PBE0-D3(BJ)": 1.87, "r²SCAN-D4": 2.04, "B2GP-PLYP-D3(BJ)": 1.86, "CCSD(T)": 1.92}, {"member": "e⁻ + SnF(OH)2 → Sn(OH)2⁻ + F", "ωB97M-V": 2.36, "PBE0-D3(BJ)": 2.31, "r²SCAN-D4": 2.47, "B2GP-PLYP-D3(BJ)": 2.3, "CCSD(T)": 2.33}], "agreement": {"margin": 0.05, "all methods": {"on_each_member's_sign": {"agree": 3, "disagree": 0}, "on_each_pair's_order": {"agree": 3, "disagree": 0}}, "PBE0-D3(BJ) against ωB97M-V": {"on_each_member's_sign": {"agree": 3, "disagree": 0}, "on_each_pair's_order": {"agree": 3, "disagree": 0}, "mean_difference": -0.0567, "mean_absolute_difference_as_percent_of_the_mean_size": 2.9, "mean_absolute_difference_in_changes_between_members_as_percent_of_their_mean_size": 1.2}, "r²SCAN-D4 against ωB97M-V": {"on_each_member's_sign": {"agree": 3, "disagree": 0}, "on_each_pair's_order": {"agree": 3, "disagree": 0}, "mean_difference": 0.117, "mean_absolute_difference_as_percent_of_the_mean_size": 6.0, "mean_absolute_difference_in_changes_between_members_as_percent_of_their_mean_size": 2.3}, "B2GP-PLYP-D3(BJ) against ωB97M-V": {"on_each_member's_sign": {"agree": 3, "disagree": 0}, "on_each_pair's_order": {"agree": 3, "disagree": 0}, "mean_difference": -0.0667, "mean_absolute_difference_as_percent_of_the_mean_size": 3.5, "mean_absolute_difference_in_changes_between_members_as_percent_of_their_mean_size": 1.2}, "CCSD(T) against ωB97M-V": {"on_each_member's_sign": {"agree": 3, "disagree": 0}, "on_each_pair's_order": {"agree": 3, "disagree": 0}, "mean_difference": -0.01, "mean_absolute_difference_as_percent_of_the_mean_size": 0.9, "mean_absolute_difference_in_changes_between_members_as_percent_of_their_mean_size": 4.7}}}]}